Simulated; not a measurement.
{"formula": "LaZr5", "space_group": "P-6m2", "property": "relaxed structure and formation energy", "method": {"name": "r²SCAN", "program": "dft", "known_error": "On alloys and other crystals with few anions or none in our tests, it missed measured formation enthalpies by 0.05 eV per atom and volumes by 1.5% on average. Its competing phases and elements may have used any of our builds. Put on one zero, their energies agreed within 0.13 meV per atom in nine of ten, but about one magnetic run in fifty ended in another state."}, "notes": ["A learned potential took the relaxation's first steps, and DFT finished it. No distortion of lower symmetry was looked for, except any that an order of spins or orbitals brings, so the crystal may be unstable against one.", "The hull is built from a list of measured and predicted phases of these elements, in the same method. Most of those were relaxed by a learned potential and then loosely by DFT, which in a few left the potential's cell as it was.", "In our tests the cohesive energies of 22 transition metals missed by 0.4 eV per atom on average, and a compound carries its elements' errors in proportion.", "The states at the Fermi level are averaged over about 0.1 eV.", "A label such as Zr1 counts that element's sites, in the structure's order.", "Our list of phases has no other structure of this formula, so none was compared."], "structure": {"cell": {"a": 3.289, "c": 16.07}, "sites": [["La", "1a", 0, 0, 0], ["Zr", "1d", "1/3", "2/3", 0.5], ["Zr", "2g", 0, 0, 0.3403], ["Zr", "2h", "1/3", "2/3", 0.1848]], "relaxed_in": "r²SCAN", "before_relaxation": {"source": "a calculated one from the Alexandria database", "space_group": "P-6m2", "cell": {"a": 3.277, "c": 16.091}, "sites": [["La", "1a", 0, 0, 0], ["Zr", "1d", "1/3", "2/3", 0.5], ["Zr", "2g", 0, 0, 0.3404], ["Zr", "2h", "1/3", "2/3", 0.184]]}}, "values": {"formation_energy_eV_per_atom": 0.096, "energy_above_hull_meV_per_atom": 96, "cohesive_energy_eV_per_atom": 5.3, "band_gap_eV": 0.0, "states_at_fermi_level_per_eV_per_atom": 0.93, "unenhanced_sommerfeld_coefficient_mJ_per_K2_per_mol_of_atoms": 2.19, "density_g_per_cm3": 6.56, "volume_Å3_per_atom": 25.1, "magnetic_order": "none", "dimensions_of_bonding": 3, "is_polar": false, "nearest_neighbours_Å": {"Zr–Zr": 3.14, "La–La": 3.29}, "neighbours": {"La": "6 La at 3.29 Å and 6 Zr at 3.52 Å [anticuboctahedron]", "Zr1": "12 Zr (6 at 3.19 and 6 at 3.29 Å) [anticuboctahedron]", "Zr2": "12 Zr (3 at 3.14, 3 at 3.19 and 6 at 3.29 Å) [anticuboctahedron]", "Zr3": "9 Zr (3 at 3.14 and 6 at 3.29 Å) and 3 La at 3.52 Å [anticuboctahedron]"}, "lowest_mixture_of_other_formulas": [{"formula": "Zr", "share_of_atoms": 0.833}, {"formula": "La", "share_of_atoms": 0.167}], "energy_above_that_mixture_meV_per_atom": 96}, "notes_on_the_results": {"notes": ["The formation energy is relative to double hcp La and ω-Zr (lower in r²SCAN than its usual form).", "No lower state came from starting with parallel or opposed spins."]}, "run_times": {"relaxation_and_ground_state": ["The learned potential PET-MAD, first guess at the structure, which DFT may not use (6 atoms): 15 s on 4 vCPUs (AMD EPYC).", "r²SCAN single point, 16 runs: from 9 s (6 atoms, 363 k-points, light settings) to 68 s (12 atoms, 242 k-points, spin-polarised, light settings) on 4 vCPUs, summing to 5.8 min.", "r²SCAN single point, 3 runs (12 atoms, spin-polarised, light settings): from 12 s to 18 s (both of those: 162 k-points) on 16 vCPUs (AMD EPYC), summing to 47 s.", "r²SCAN relaxation (6 atoms, 432 k-points, 5 steps): 17 s on 4 vCPUs (Intel Xeon).", "r²SCAN single point with band energies (6 atoms, 432 k-points, bands at 138 k-points): 18 s on 4 vCPUs (AMD EPYC).", "Together these used 39 vCPU-minutes."]}}